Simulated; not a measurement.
{"material": "amorphous Si₂₉In₂₀Te₅₁", "family": "selector and phase-change alloys", "design": {"base": "Te", "second": "In", "second_percent": 20, "third": "Si", "third_percent": 29, "fourth": null, "fourth_percent": 0}, "nominal_atomic_percent": {"In": 20.0, "Si": 29.0, "Te": 51.0}, "method": "One cell of this glass, which learned potentials quenched from the melt and DFT then relaxed. One cell's values scatter about the glass's. The melts were cooled under a load, which was chosen to bring six trial glasses near their measured densities. So fast a quench leaves more disorder than a real glass has, and the composition may really crystallise or unmix. VASP then calculated the cells in r²SCAN+rVV10 at one k-point, without spin. A learned potential proposes how the ions follow a strain or a field, and directions in which it slides are pinned. That can leave one cell's modulus a fifth too high. The moduli are Voigt's averages, an upper bound. Neighbours are counted within 0.4 Å of the sum of their covalent radii but not across four-membered rings, and their means are over the atoms. The mean bond length averages each kind of bond's median. The formation energy is from the elements' crystals and molecules, with no correction. The electrons' responses are plain r²SCAN's. The spectrum is of independent electrons on a finer mesh, with the empty bands raised by HSE06's shift. Tauc's line is fitted where α is 100,000 to 400,000 per cm. The index is at 1550 nm, from that spectrum alone. The index leaves out the defects' absorption, below the Tauc gap or under 0.25 eV in r²SCAN. A nearly gapless cell's index can be a fifth from the others'.", "check_against_measurements": {"summary": "Against measurements on chalcogenide films and glasses, this method's mean error, and its root-mean-square error in a change, were: density 3% low and 4% (32 cases, and 1 with no value); Young's modulus 14% low and 20% (32 cases); index 7% high and 11% (18 cases); dielectric constant κ 4% high and 24% (8 cases, and 2 with no value); Tauc gap 22% low and 29% (27 cases). Over amorphous materials of all sorts, they were 1% high and 2% for 50 bond lengths, and 1% high and 13% for 53 coordination numbers. Between like materials the Tauc gap did no better than predicting no change. There were too few cases to judge dielectric constant κ. No formation energy or thermal conductivity was compared.", "properties": {"density": {"bar": "met", "least_change_taken_as_resolved": "10%"}, "Young's modulus": {"bar": "missed, with an error in a change of 20%, against a bar of 13% and 44% for predicting no change", "least_change_taken_as_resolved": "22%"}, "refractive index": {"bar": "missed, with an error in a change of 11%, against a bar of 3.5% and 22% for predicting no change", "least_change_taken_as_resolved": "13%"}, "mean bond length": {"bar": "missed, with an error in a change of 2.7% among films, against a bar of 2% and 22% for predicting no change", "least_change_taken_as_resolved": "4%"}, "mean coordination number": {"bar": "missed, with an error in a change of 13% (15% among films), against a bar of 10% and 69% for predicting no change", "least_change_taken_as_resolved": "17%"}}, "failed": {"Tauc gap, between like materials": "an error in a change of 29%, against a bar of 9% and 24% for predicting no change"}}, "atoms_in_the_cell": {"In": 20, "Si": 29, "Te": 51}, "density_g_per_cm3": 4.886, "youngs_modulus_gpa": 28.467, "mean_coordination": 2.9, "mean_bond_length_angstrom": 2.637, "formation_energy_ev_per_atom": -0.112, "static_dielectric_constant": 16.396, "refractive_index": 3.44, "tauc_gap_ev": 1.043, "bulk_modulus_gpa": 21.139, "shear_modulus_gpa": 11.159, "electronic_dielectric_constant": 10.266, "hse06_gap_between_levels_at_gamma_ev": 0.868, "failures": [], "structure_from_the_learned_potential": {"cubic_cell_side_angstrom": 14.772, "positions_angstrom": {"In": [[8.057, 8.136, 8.016], [7.788, 11.216, 13.41], [12.143, 1.028, 13.917], [10.426, 4.872, 8.52], [13.857, 12.37, 11.887], [4.185, 6.879, 7.158], [0.078, 0.024, 2.622], [4.01, 14.637, 8.385], [14.681, 4.995, 8.232], [6.311, 6.188, 10.968], [0.504, 1.157, 6.197], [1.195, 11.574, 6.829], [8.094, 0.486, 6.653], [2.867, 0.248, 14.594], [0.652, 0.882, 10.559], [13.209, 9.844, 6.995], [6.458, 4.705, 2.613], [11.652, 13.075, 8.307], [10.3, 10.672, 2.447], [5.735, 11.526, 6.048]], "Si": [[1.581, 7.767, 4.33], [1.128, 4.153, 3.122], [7.941, 2.47, 13.182], [10.684, 6.461, 3.586], [12.079, 3.391, 2.513], [2.632, 6.831, 12.904], [2.054, 11.056, 1.721], [6.974, 12.786, 9.724], [14.015, 5.299, 14.607], [14.297, 4.98, 12.211], [9.69, 0.943, 10.19], [2.71, 5.832, 3.609], [9.041, 7.387, 4.963], [1.344, 8.817, 13.325], [14.164, 7.857, 3.373], [6.45, 0.898, 12.278], [4.598, 3.597, 13.938], [13.686, 4.346, 3.985], [2.957, 5.193, 14.553], [13.133, 8.821, 11.144], [14.167, 9.143, 14.657], [12.796, 6.437, 4.581], [7.999, 13.653, 3.088], [7.468, 0.238, 10.247], [14.533, 10.9, 1.377], [7.807, 9.754, 2.352], [1.049, 4.135, 0.768], [8.27, 14.039, 0.767], [13.506, 7.296, 1.12]], "Te": [[9.601, 3.184, 11.417], [6.199, 13.671, 13.966], [3.045, 10.483, 14.251], [6.284, 1.658, 8.504], [6.27, 11.708, 3.163], [13.723, 13.056, 0.54], [11.66, 9.952, 9.559], [3.969, 6.672, 1.559], [4.818, 2.015, 1.067], [4.772, 4.953, 9.065], [10.135, 12.981, 4.158], [5.452, 9.313, 7.838], [12.473, 6.852, 7.02], [6.868, 4.767, 13.641], [8.861, 7.175, 10.499], [2.823, 13.4, 2.216], [13.409, 2.763, 11.222], [9.88, 4.077, 3.569], [10.49, 1.424, 7.824], [11.806, 4.099, 0.059], [7.048, 0.945, 4.122], [10.977, 13.934, 11.29], [2.069, 1.934, 3.892], [13.209, 3.066, 6.098], [12.062, 0.954, 2.707], [12.583, 6.349, 10.945], [14.577, 13.423, 9.046], [8.076, 5.663, 6.533], [4.418, 4.885, 5.163], [1.466, 7.637, 6.849], [6.928, 9.051, 0.121], [6.888, 7.828, 3.72], [4.545, 12.655, 10.27], [2.147, 2.01, 8.38], [4.312, 2.201, 11.836], [0.773, 9.573, 10.956], [8.055, 12.514, 7.395], [1.897, 13.788, 12.256], [8.117, 10.815, 10.721], [3.662, 13.388, 5.931], [4.691, 8.091, 12.213], [1.797, 5.265, 11.107], [2.887, 9.915, 3.869], [14.263, 13.537, 5.205], [13.32, 10.285, 3.564], [10.934, 7.61, 1.288], [10.042, 12.373, 14.741], [12.135, 9.721, 13.283], [9.05, 1.68, 0.545], [0.51, 1.819, 14.756], [9.652, 9.529, 6.11]]}}, "structure_relaxed_by_dft": {"cubic_cell_side_angstrom": 14.841, "positions_angstrom": {"In": [[8.107, 8.186, 7.999], [7.891, 11.423, 13.485], [11.964, 0.983, 14.083], [10.636, 4.906, 8.517], [13.746, 12.485, 11.876], [4.292, 6.846, 7.088], [0.186, 14.807, 2.547], [3.992, 14.746, 8.325], [14.779, 5.101, 8.254], [6.323, 6.208, 10.972], [0.202, 0.879, 6.507], [0.952, 11.565, 7.038], [8.189, 0.383, 6.432], [2.945, 0.205, 14.596], [0.706, 0.998, 10.604], [12.758, 10.283, 7.017], [6.681, 4.525, 2.612], [11.456, 13.127, 8.21], [10.823, 11.127, 2.649], [5.739, 11.608, 6.03]], "Si": [[1.812, 7.642, 4.228], [1.222, 4.026, 3.164], [7.955, 2.533, 13.253], [10.936, 6.468, 3.658], [12.244, 3.368, 2.567], [2.626, 6.869, 12.995], [2.237, 11.037, 1.675], [6.843, 12.872, 9.809], [14.145, 5.251, 14.724], [14.397, 5.047, 12.315], [9.643, 0.905, 10.231], [2.888, 5.654, 3.609], [9.21, 7.418, 4.932], [1.382, 8.889, 13.356], [14.464, 7.718, 3.357], [6.458, 0.964, 12.308], [4.575, 3.624, 13.957], [13.862, 4.289, 4.066], [2.92, 5.178, 14.595], [13.114, 8.876, 11.283], [14.338, 9.149, 14.775], [13.041, 6.414, 4.651], [7.666, 13.894, 3.163], [7.41, 0.259, 10.266], [14.767, 10.853, 1.484], [8.165, 9.951, 2.372], [1.092, 4.04, 0.79], [8.08, 14.289, 0.843], [13.704, 7.262, 1.135]], "Te": [[9.723, 3.117, 11.553], [6.125, 13.832, 13.965], [3.101, 10.585, 14.191], [6.326, 1.584, 8.417], [6.259, 11.689, 3.181], [13.878, 12.946, 0.551], [11.554, 10.003, 9.765], [4.091, 6.521, 1.532], [4.762, 2.095, 1.066], [4.814, 4.951, 9.057], [9.79, 13.54, 4.38], [5.49, 9.324, 7.78], [12.636, 7.054, 7.051], [6.847, 4.83, 13.656], [8.876, 7.234, 10.514], [2.974, 13.418, 2.152], [13.517, 2.844, 11.356], [10.078, 4.077, 3.681], [10.447, 1.419, 7.872], [11.923, 4.08, 0.107], [6.524, 1.022, 4.229], [10.792, 13.808, 11.203], [1.992, 1.805, 4.034], [13.262, 3.073, 6.202], [12.237, 0.913, 2.62], [12.589, 6.407, 11.147], [14.326, 13.922, 8.859], [8.252, 5.708, 6.54], [4.642, 4.775, 5.164], [1.586, 7.627, 6.734], [7.109, 9.265, 0.15], [7.203, 7.802, 3.461], [4.394, 12.855, 10.348], [2.153, 2.066, 8.351], [4.309, 2.227, 11.858], [0.711, 9.549, 10.987], [7.979, 12.567, 7.525], [1.754, 13.853, 12.311], [7.771, 10.782, 10.823], [3.484, 13.263, 6.024], [4.741, 8.059, 12.359], [1.801, 5.346, 11.157], [3.151, 9.772, 3.732], [14.319, 13.465, 5.032], [13.843, 10.131, 3.752], [11.17, 7.63, 1.406], [9.931, 12.771, 0.083], [12.284, 9.822, 13.478], [8.899, 1.851, 0.667], [0.546, 1.754, 14.756], [9.633, 9.643, 6.063]]}}, "run_times": ["melt and quench on a learned NEP in LAMMPS, and an anneal on PET-MAD-S 1.6, 6 runs (100 atoms): 815 to 931 s each on 4 vCPUs (AMD EPYC, Intel Xeon).", "r²SCAN+rVV10 relaxation in VASP, 6 runs (100 atoms): 736 to 1,547 s each on 16 vCPUs (AMD EPYC, Intel Xeon).", "r²SCAN response to a field in VASP, with no result: 99 s on 16 vCPUs (AMD EPYC).", "r²SCAN+rVV10 elastic constants in VASP, 6 runs (100 atoms): 789 to 2,613 s each on 16 vCPUs (AMD EPYC, Intel Xeon).", "HSE06 levels in VASP, 4 runs (100 atoms): 139 to 210 s each on 16 vCPUs (AMD EPYC, Intel Xeon).", "r²SCAN optical spectrum in VASP, 4 runs (100 atoms): 329 to 522 s each on 16 vCPUs (AMD EPYC, Intel Xeon).", "r²SCAN response to a field in VASP, 3 runs (100 atoms): 1,529 to 2,437 s each on 16 vCPUs (AMD EPYC, Intel Xeon).", "r²SCAN+rVV10 force constants in VASP, 3 runs (100 atoms): 488 to 1,275 s each on 16 vCPUs (AMD EPYC, Intel Xeon)."]}